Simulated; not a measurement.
{"formula": "In2O3", "space_group": "Pnma", "property": "refractive index and optical absorption", "method": {"name": "r²SCAN by independent particles, moved to HSE06's gap, without excitons, local fields, phonons or spin–orbit coupling", "program": "dft", "known_error": "In our tests on 54 crystals with direct gaps over 1.2 eV, it missed the refractive index measured below the gap by 3% on average, while Abbe numbers were about a quarter too high, and absorption near the edge was often only half the measured."}, "notes": ["The onsets share the error of HSE06's gap. In our tests on 31 oxides and halides of Zn, Cd, Ga, In, Ge, Sn or Sb, HSE06's gap was nearly always narrower than the measured one, by 0.55 eV on average.", "The remaining notes are on the crystal's structure and ground state.", "The gap of an oxide of Zn, Cd, In or tetravalent Sn in r²SCAN is often half the real one."], "caution": "The crystal's structure or ground state is in some doubt; see the notes after the results.", "structure": {"cell": {"a": 5.733, "b": 3.162, "c": 13.083}, "sites": [["In", "4c", 0.2022, 0.25, 0.1863], ["In", "4c", 0.2607, 0.25, 0.9465], ["O", "4c", 0.0181, 0.25, 0.4078], ["O", "4c", 0.1505, 0.25, 0.7766], ["O", "4c", 0.3802, 0.25, 0.5669]], "relaxed_in": "r²SCAN", "starting_structure": "a calculated one from the Open Quantum Materials Database"}, "values": {"refractive_index_at_long_wavelengths": 2.21, "electronic_permittivity": 4.88, "refractive_index_at_589_nm": 2.41, "refractive_index_at_589_nm_by_polarisation": {"along a": 2.45, "along b": 2.37, "along c": 2.4}, "birefringence_at_long_wavelengths": 0.027, "birefringence_at_589_nm": 0.08, "abbe_number": null, "onset_of_direct_absorption_at_1_per_μm_eV": 1.92, "onset_above_band_gap_eV": 0.25, "onset_of_direct_absorption_at_10_per_μm_eV": 3.14, "direct_absorption_at_589_nm_per_μm": 2.5, "efficiency_of_an_ideal_solar_cell_0.5_μm_thick_by_direct_absorption_percent": 20.5}, "measured": ["Measured on In2O3 (bixbyite, Ia-3): electronic permittivity 4.6.", "Measured on In2O3 (Ia-3): electronic permittivity 3.95.", "Measured on In2O3 (Ia-3): refractive index 2.0778 (at 643.8 nm, minimum-deviation prism).", "Measured on In2O3 (Ia-3): refractive index 2.1.", "Measured on In2O3 (cubic, Tl2O3 type, Ia-3): refractive index 2.08 (at 589.3 nm).", "Measured on In2O3 (Ia-3): refractive index 2.093 (at 589.3 nm, minimum-deviation prism).", "Measured on In2O3 (Ia-3): refractive index 1.9985 (minimum-deviation prism).", "Measured on In2O3 (cubic, Ia-3): refractive index 2.093 (at 589 nm).", "Measured on In2O3 (Ia-3): refractive index 1.95 (at 1250 nm)."], "ground_state": {"method": "r²SCAN", "program": "dft", "energy_above_hull_meV_per_atom": 223, "magnetic_order": "none"}, "notes_on_the_results": {"notes": ["Every transition is moved up by 0.81 eV, which makes the least direct gap 1.74 eV, as in HSE06. The band gap in HSE06 is 1.68 eV, and without phonons nothing is absorbed between the two.", "The transition across r²SCAN's least direct gap, at Γ, is forbidden or nearly so: its Kane energy 2|p|²/m is under 0.01 eV. The first transition at that point whose mean Kane energy is 1 eV or more lies 0.15 eV higher.", "Some polarisation reaches 1 per μm at 1.89 eV, and at 2.13 eV all of them do, a spread of 0.23 eV. By axis, it is first reached at 1.89 eV along a, 2.13 eV along b and 1.92 eV along c.", "Light of 589 nm lies above the direct gap, so the index there is the real part of a complex one, which we haven't tested and which can change fast with the wavelength. The mean index doesn't rise from 656 nm to 486, where it is 2.41 and 2.39, so it has no Abbe number.", "Sunlight (AM1.5G) offers 23.2 mA/cm² above the band gap of 1.68 eV, of which a film 500 nm thick on a mirror, with no reflection at its front, absorbs 16.3 by direct transitions. With only the radiative loss of a perfect absorber with that gap, a film's efficiency would be 20.5%.", "The remaining notes are on the crystal's structure and ground state.", "The crystal lies 223 meV per atom above another structure of this formula, a measured one (COD 2310009) in space group Ia-3."]}, "run_times": {"this_property": ["HSE06 single point with band energies (20 atoms, 72 k-points, bands at 2 k-points): 37 s on 16 vCPUs (AMD EPYC).", "r²SCAN single point with independent-particle optics, 2 runs (20 atoms, 140 k-points): 29 s (1 k-point for the optics, 26 empty bands) and 13 min (55 empty bands) on 4 vCPUs (AMD EPYC).", "Together these used 62 vCPU-minutes."]}}